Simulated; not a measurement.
{"material": "amorphous SiO₂/largely crystalline HfO₂ with an oxide layer of 75% Sn and 25% W", "family": "dipole layers between amorphous silica and largely crystalline hafnia", "design": {"dopant": "Sn", "codopant": "W", "share": 25}, "added_cations_1e14_per_cm2": {"Sn": 5.44, "W": 1.81}, "method": "Learned potentials made this structure. NEP89 quenched the two films, and PET-MAD relaxed them, and then, with every mass set to 25 u, melted the middle of the stack at 5000 K, held it at 3200 K for 4.5 ps, cooled it to 1400 K in 9 ps and then to 100 K, and relaxed it. r²SCAN at 500 eV (PAW, Γ point, dipole correction) then relaxed it for up to 12 steps, towards 0.12 eV/Å. Atoms tagged 0 stayed where the potentials put them, and those tagged 2 moved as one body. The undoped stacks' and crystalline oxides' values were calculated beforehand in the DFT code, with the same PAW files. A threshold shift is the vacuum step of a blank, which is the same stack with a layer of HfO₂, less this stack's.", "check_against_measurements": "This method missed its check: for six elements, differences between mean shifts were 0.32 V off, where 0.25 was allowed and predicting no change gives 0.44. That supports a large change's direction, and not its size. The other quantities are unchecked. No measured shift was compared for Sn. No measured shift was compared for W.", "limits": "There is no silicon channel, gate metal or fixed charge, and the layer was put at the interface by hand. The potentials have no explicit long-range electrostatics. PET-MAD's energies favour large dipoles more than r²SCAN's do, so it probably exaggerates differences between layers. The slab's free faces can set its gap. The melt's height is fixed by an assumed volume for each oxide, which the added thickness mostly repeats.", "note": "This is one small glass. Its step scatters from glass to glass by 0.6 to 1.2 V, depending on the layer, so only the mean of many is a prediction. A state's shares are as the DFT code divides it among the atoms, and another division would give other shares.", "zero_of_the_shifts": "The blank only adds HfO₂ to HfO₂, which should shift nothing, yet its vacuum step lies 0.26 ± 0.05 V from that of the stack with no layer, for an unknown cause. So the zero of these shifts is unsure by about that much, and those from the blank were mostly more negative than the measured ones. This layer's mean shift is negative from the blank and positive from the stack with no layer, so the calculation doesn't show which way it moves a threshold.", "threshold_shift_of_all_cells_V": {"mean": -0.111, "standard_error": 0.076, "cells": 116, "mean_from_the_stack_with_no_layer": 0.153}, "r2SCAN": {"vacuum_step_hafnia_less_silica_eV": -3.33, "slab_gap_eV": 2.305, "highest_filled_state_shares": {"O": 0.96, "Si": 0.04, "Hf": 0.0, "W": 0.0, "Sn": 0.0}, "lowest_empty_state_shares": {"O": 0.44, "Si": 0.0, "Hf": 0.14, "W": 0.25, "Sn": 0.17}, "threshold_shift_V": 2.228, "largest_force_left_eV_per_angstrom": 0.114, "dopants": {"Sn": {"effective_coordination_number": 4.79, "oxygen_bond_angstrom": 2.007, "share_of_its_oxygens_on_Si": 0.44, "share_of_its_oxygens_on_Hf": 0.44}, "W": {"effective_coordination_number": 4.57, "oxygen_bond_angstrom": 1.851, "share_of_its_oxygens_on_Si": 0.0, "share_of_its_oxygens_on_Hf": 0.64}}, "Si_O_Si_bridges": 39, "oxygens_on_one_Si": 18, "O_O_bonds": 0}, "structure_from_the_learned_potentials": {"cell_angstrom": [10.5, 10.5, 30.0], "elements": "O Si O Si O O Si Si O Si O Si O O O O Si O O O O Si Si O O O Si O O O O O Si O O O O Si O O O O Si O O Si Si Si O O O Si O O Si O O O O O O Si Si O O O O O Si Si Si Si O O O O O Hf O Hf O Hf O O O O Hf O O O Hf O O O Hf Hf O O O O O Hf O O O Hf O O O O O Hf Hf Hf Hf Hf Hf O O Hf O O O O Hf Hf O Hf O O Hf O Hf O O O O Hf Hf Hf O O O O O O W W O O O O O Sn O O O O O Sn O O Sn O O Sn Sn O O Sn", "tags": "11000111100000111010100001100110101010001001010000001100100111111111110012121112111122121221121111122122122212211212212221221212222211112212121111111111111111111111111111", "positions_angstrom": [[0.507, 3.077, 15.332], [6.088, 0.513, 10.994], [5.775, 4.204, 5.671], [0.482, 7.724, 6.314], [7.397, 4.171, 7.681], [3.054, 3.531, 10.003], [2.961, 3.272, 18.713], [1.797, 2.445, 16.088], [4.736, 1.364, 10.627], [7.151, 4.893, 6.234], [1.87, 5.605, 8.55], [2.647, 4.184, 8.56], [4.549, 8.046, 6.572], [10.038, 4.964, 7.546], [6.824, 3.052, 9.707], [7.927, 4.237, 11.795], [5.931, 6.975, 9.995], [0.224, 9.252, 5.77], [7.35, 7.814, 10.024], [6.677, 8.81, 7.685], [4.637, 7.888, 10.314], [1.114, 0.074, 6.223], [10.056, 5.0, 5.915], [2.691, 8.866, 8.475], [0.391, 0.531, 7.591], [9.415, 7.44, 12.769], [3.977, 2.743, 11.111], [0.072, 7.45, 7.89], [1.223, 1.496, 5.441], [10.192, 5.981, 10.056], [2.011, 3.369, 17.426], [8.544, 4.627, 5.41], [3.107, 8.398, 10.029], [0.797, 4.043, 5.434], [2.17, 7.253, 10.7], [3.434, 2.932, 5.726], [6.734, 10.36, 9.656], [5.918, 7.465, 7.203], [4.088, 4.281, 7.825], [10.306, 6.548, 5.432], [2.994, 2.599, 15.043], [8.363, 1.619, 7.776], [0.286, 5.98, 8.57], [8.809, 10.009, 12.012], [2.669, 10.062, 6.276], [6.58, 4.078, 10.968], [9.507, 0.617, 8.398], [7.537, 9.067, 9.031], [5.611, 6.534, 8.496], [2.092, 7.518, 6.262], [8.942, 9.605, 8.503], [4.738, 3.371, 6.628], [9.967, 9.607, 14.366], [9.604, 1.107, 9.967], [7.131, 2.637, 8.166], [1.788, 3.089, 7.688], [0.529, 5.028, 12.696], [5.706, 2.26, 7.399], [6.842, 6.506, 6.266], [5.225, 3.582, 11.705], [3.025, 9.747, 10.926], [8.898, 1.038, 11.448], [9.474, 3.216, 15.83], [6.15, 5.63, 10.773], [2.909, 2.551, 12.32], [1.675, 6.233, 15.886], [7.268, 5.338, 18.818], [9.488, 4.385, 16.995], [3.118, 1.704, 13.678], [9.752, 9.02, 12.847], [1.808, 2.898, 6.05], [3.081, 8.616, 6.91], [5.37, 7.647, 19.9], [2.026, 8.964, 24.586], [3.991, 8.837, 14.083], [5.526, 8.962, 24.582], [2.947, 7.566, 19.064], [0.118, 6.744, 20.575], [7.573, 0.349, 18.9], [3.777, 2.565, 24.148], [0.459, 8.517, 19.806], [7.156, 0.985, 16.895], [6.012, 9.672, 17.162], [4.2, 2.253, 18.488], [3.779, 4.035, 22.757], [7.279, 4.033, 22.766], [10.288, 10.354, 16.103], [2.035, 6.522, 24.53], [10.325, 2.983, 19.562], [0.276, 4.037, 22.769], [7.276, 2.56, 24.152], [6.805, 8.507, 14.863], [3.333, 8.325, 16.629], [9.026, 6.52, 24.537], [3.777, 6.268, 20.384], [4.715, 8.507, 18.168], [0.228, 0.189, 18.686], [1.463, 0.899, 16.459], [8.802, 7.975, 20.767], [2.03, 3.713, 24.578], [7.28, 1.308, 22.566], [3.873, 1.067, 20.316], [3.785, 6.563, 22.572], [0.269, 1.311, 22.571], [9.022, 5.403, 20.86], [5.529, 5.152, 23.054], [0.274, 9.283, 22.772], [7.279, 6.561, 22.575], [6.572, 2.78, 17.482], [3.775, 9.283, 22.765], [9.024, 3.712, 24.586], [0.47, 1.389, 20.389], [10.453, 6.432, 16.779], [3.778, 7.814, 24.158], [9.026, 9.418, 19.281], [0.276, 7.816, 24.165], [9.026, 5.153, 23.062], [4.264, 6.114, 14.908], [5.528, 1.269, 24.518], [7.277, 7.813, 24.162], [3.775, 1.308, 22.566], [9.11, 0.321, 20.896], [7.279, 9.28, 22.768], [5.528, 6.519, 24.531], [7.198, 6.752, 20.301], [0.275, 2.565, 24.156], [6.838, 0.693, 15.033], [5.528, 10.396, 23.049], [0.279, 6.564, 22.58], [9.024, 8.964, 24.59], [2.025, 10.4, 23.055], [5.524, 3.711, 24.578], [5.846, 3.734, 19.059], [1.909, 5.698, 20.93], [1.991, 7.509, 13.576], [9.801, 1.96, 12.417], [2.025, 1.273, 24.522], [9.025, 10.4, 23.056], [7.123, 1.315, 20.558], [2.03, 5.153, 23.056], [2.303, 2.564, 20.04], [9.023, 1.27, 24.529], [3.534, 10.146, 18.747], [5.588, 5.322, 20.885], [5.527, 10.494, 20.908], [3.794, 4.675, 19.023], [7.261, 8.117, 16.549], [3.05, 7.269, 15.106], [7.747, 7.979, 18.572], [0.65, 9.022, 12.001], [8.56, 9.669, 16.935], [8.65, 3.766, 14.588], [5.882, 9.799, 12.047], [0.517, 6.754, 11.702], [10.396, 5.98, 18.696], [2.07, 0.161, 20.923], [0.508, 8.53, 17.012], [7.681, 3.078, 19.874], [8.682, 7.03, 16.125], [2.479, 9.384, 12.746], [7.323, 1.449, 11.573], [4.57, 1.088, 13.63], [9.037, 4.32, 19.037], [9.111, 1.697, 16.391], [1.99, 0.518, 13.718], [5.69, 10.028, 13.962], [1.773, 9.211, 18.504], [5.854, 7.12, 17.055], [5.411, 2.486, 20.6], [9.5, 3.851, 12.795]]}, "structure_after_r2SCAN": {"cell_angstrom": [10.5, 10.5, 30.0], "elements": "O Si O Si O O Si Si O Si O Si O O O O Si O O O O Si Si O O O Si O O O O O Si O O O O Si O O O O Si O O Si Si Si O O O Si O O Si O O O O O O Si Si O O O O O Si Si Si Si O O O O O Hf O Hf O Hf O O O O Hf O O O Hf O O O Hf Hf O O O O O Hf O O O Hf O O O O O Hf Hf Hf Hf Hf Hf O O Hf O O O O Hf Hf O Hf O O Hf O Hf O O O O Hf Hf Hf O O O O O O W W O O O O O Sn O O O O O Sn O O Sn O O Sn Sn O O Sn", "tags": "11000111100000111010100001100110101010001001010000001100100111111111110012121112111122121221121111122122122212211212212221221212222211112212121111111111111111111111111111", "positions_angstrom": [[0.523, 2.986, 15.37], [6.096, 0.504, 11.001], [5.775, 4.204, 5.671], [0.482, 7.724, 6.314], [7.397, 4.171, 7.681], [3.048, 3.519, 10.011], [2.941, 3.138, 18.763], [1.817, 2.35, 16.112], [4.741, 1.348, 10.65], [7.151, 4.893, 6.234], [1.87, 5.605, 8.55], [2.647, 4.184, 8.56], [4.549, 8.046, 6.572], [10.038, 4.964, 7.546], [6.855, 3.039, 9.722], [7.911, 4.248, 11.832], [5.93, 6.971, 9.992], [0.224, 9.252, 5.77], [7.343, 7.82, 10.031], [6.677, 8.81, 7.685], [4.623, 7.863, 10.327], [1.114, 0.074, 6.223], [10.056, 5.0, 5.915], [2.691, 8.866, 8.475], [0.391, 0.531, 7.591], [9.443, 7.435, 12.79], [3.98, 2.735, 11.108], [0.072, 7.45, 7.89], [1.223, 1.496, 5.441], [10.193, 5.966, 10.065], [2.015, 3.268, 17.465], [8.544, 4.627, 5.41], [3.106, 8.389, 10.016], [0.797, 4.043, 5.434], [2.159, 7.262, 10.724], [3.434, 2.932, 5.726], [6.747, 10.362, 9.668], [5.918, 7.465, 7.203], [4.088, 4.281, 7.825], [10.306, 6.548, 5.432], [3.019, 2.527, 15.082], [8.363, 1.619, 7.776], [0.286, 5.98, 8.57], [8.803, 10.013, 12.096], [2.669, 10.062, 6.276], [6.58, 4.077, 10.965], [9.507, 0.617, 8.398], [7.537, 9.067, 9.031], [5.611, 6.534, 8.496], [2.092, 7.518, 6.262], [8.942, 9.605, 8.503], [4.738, 3.371, 6.628], [10.022, 9.538, 14.42], [9.587, 1.079, 9.987], [7.131, 2.637, 8.166], [1.788, 3.089, 7.688], [0.493, 5.026, 12.739], [5.706, 2.26, 7.399], [6.842, 6.506, 6.266], [5.223, 3.581, 11.701], [3.042, 9.742, 10.926], [8.897, 1.021, 11.466], [9.485, 3.1, 15.852], [6.16, 5.626, 10.77], [2.947, 2.517, 12.35], [1.669, 6.173, 15.87], [7.256, 5.203, 18.859], [9.482, 4.24, 17.051], [3.168, 1.662, 13.696], [9.773, 9.013, 12.875], [1.808, 2.898, 6.05], [3.081, 8.616, 6.91], [5.354, 7.5, 19.923], [2.012, 8.827, 24.642], [3.997, 8.791, 14.099], [5.512, 8.825, 24.638], [2.942, 7.426, 19.1], [0.112, 6.593, 20.624], [7.615, 0.228, 18.958], [3.763, 2.428, 24.204], [0.469, 8.378, 19.889], [7.18, 0.848, 16.949], [6.028, 9.556, 17.249], [4.178, 2.117, 18.545], [3.765, 3.897, 22.813], [7.264, 3.896, 22.822], [10.319, 10.244, 16.166], [2.021, 6.384, 24.586], [10.279, 2.835, 19.644], [0.262, 3.9, 22.825], [7.262, 2.423, 24.208], [6.803, 8.42, 14.911], [3.346, 8.222, 16.636], [9.012, 6.383, 24.593], [3.772, 6.134, 20.435], [4.713, 8.366, 18.171], [0.23, 0.048, 18.738], [1.48, 0.81, 16.503], [8.802, 7.824, 20.813], [2.016, 3.576, 24.634], [7.266, 1.171, 22.622], [3.864, 0.924, 20.354], [3.771, 6.426, 22.628], [0.255, 1.174, 22.627], [9.017, 5.26, 20.91], [5.515, 5.015, 23.11], [0.26, 9.146, 22.828], [7.265, 6.424, 22.631], [6.584, 2.619, 17.582], [3.761, 9.146, 22.821], [9.01, 3.575, 24.642], [0.456, 1.241, 20.442], [10.466, 6.299, 16.808], [3.764, 7.677, 24.215], [9.032, 9.266, 19.329], [0.262, 7.679, 24.222], [9.012, 5.016, 23.118], [4.262, 6.051, 14.872], [5.514, 1.132, 24.574], [7.263, 7.676, 24.218], [3.761, 1.171, 22.622], [9.107, 0.168, 20.959], [7.265, 9.143, 22.824], [5.514, 6.382, 24.588], [7.183, 6.622, 20.325], [0.261, 2.428, 24.212], [6.831, 0.572, 15.098], [5.513, 10.259, 23.105], [0.264, 6.426, 22.636], [9.01, 8.827, 24.646], [2.011, 10.263, 23.111], [5.51, 3.574, 24.635], [5.83, 3.592, 19.122], [1.905, 5.57, 20.99], [1.996, 7.476, 13.565], [9.811, 1.949, 12.432], [2.011, 1.136, 24.579], [9.011, 10.263, 23.112], [7.124, 1.176, 20.609], [2.015, 5.016, 23.112], [2.273, 2.418, 20.08], [9.009, 1.133, 24.585], [3.524, 10.002, 18.809], [5.579, 5.194, 20.945], [5.519, 10.362, 20.96], [3.779, 4.53, 19.103], [7.278, 8.004, 16.575], [3.051, 7.205, 15.08], [7.729, 7.855, 18.62], [0.651, 9.046, 12.013], [8.575, 9.541, 16.971], [8.671, 3.684, 14.623], [5.885, 9.759, 12.039], [0.509, 6.732, 11.702], [10.39, 5.851, 18.734], [2.065, 0.028, 20.992], [0.503, 8.393, 17.107], [7.654, 2.969, 19.974], [8.695, 6.908, 16.175], [2.488, 9.349, 12.729], [7.319, 1.428, 11.615], [4.63, 1.062, 13.683], [9.017, 4.178, 19.078], [9.123, 1.58, 16.421], [2.054, 0.464, 13.752], [5.705, 9.958, 13.947], [1.774, 9.06, 18.579], [5.861, 7.007, 17.075], [5.401, 2.339, 20.653], [9.481, 3.827, 12.809]]}, "run_times": ["melt and quench of 2 cells with the learned potential PET-MAD, 64 runs (170 atoms): 2,104 to 5,144 s each on 4 vCPUs (AMD EPYC, Intel Xeon).", "r²SCAN relaxation, 128 runs (170 atoms): 124 to 938 s each on 16 vCPUs (AMD EPYC, Intel Xeon).", "HSE06 single point, 3 runs (170 atoms): 432 to 1,078 s each on 16 vCPUs (AMD EPYC, Intel Xeon)."]}